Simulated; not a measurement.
{"formula": "LaBe3As3", "space_group": "Pnma", "property": "band gap", "method": {"name": "HSE06, without phonons or spin–orbit coupling", "program": "dft", "known_error": "In our tests HSE06 closed several narrow gaps, of up to 0.3 eV, and an optical one of 0.75 eV. A zero can also be false where the real crystal has a lower symmetry."}, "caution": "The crystal's structure or ground state is in some doubt; see the notes after the results.", "structure": {"cell": {"a": 11.869, "b": 3.86, "c": 11.008}, "sites": [["La", "4c", 0.1628, 0.25, 0.0593], ["Be", "4c", 0.0493, 0.25, 0.7581], ["Be", "4c", 0.209, 0.25, 0.3553], ["Be", "4c", 0.4366, 0.25, 0.9628], ["As", "4c", 0.128, 0.25, 0.5597], ["As", "4c", 0.3589, 0.25, 0.7743], ["As", "4c", 0.4036, 0.25, 0.3588]], "relaxed_in": "r²SCAN", "starting_structure": "a guess, made by putting other elements into another crystal's structure, and relaxing or resizing it with learned potentials"}, "values": {"band_gap_eV": 0.0}, "ground_state": {"method": "r²SCAN", "program": "dft", "energy_above_hull_meV_per_atom": 0, "band_gap_eV": 0.0, "magnetic_order": "none"}, "notes_on_the_results": {"notes": ["The valence and conduction bands overlap, by at least 0.05 eV.", "The remaining notes are on the crystal's structure and ground state.", "The ground state's bands, in r²SCAN, touch or overlap only slightly, and that functional can close a real gap."]}, "run_times": {"this_property": ["HSE06 single point with band energies (28 atoms, 32 k-points, bands at 2 k-points): 45 s on 32 vCPUs (Intel Xeon)."]}}